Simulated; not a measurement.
{"formula": "Ti5Ga2C3", "space_group": "R-3m", "property": "barrier to an atom's migration", "of": {"atom": "Ti", "mechanism": "interstitial", "path": "the easiest"}, "method": {"name": "a search for hops in the learned potential PET-MAD, which gave no path to be calculated in r²SCAN", "program": "UPET 0.3.1 and ASE 3.30", "known_error": "For self-interstitials in our tests, plain r²SCAN was within 0.06 eV of the measured barrier in four pure metals, and 0.8 eV above it in platinum."}, "notes": ["The search ran in the learned potential PET-MAD, in a supercell of 70 atoms that repeats every 8.1 Å, with the crystal's lattice held. The interstitial and its saddles were then relaxed again in a cell of 280 atoms (16.3 Å), whose energies are given.", "Within one search, any second potential only recalculates the energies, with no atom moved, and its figures aren't given here."], "caution": "Some of these results are doubtful; see the notes after them.", "values": {"barrier_eV": null}, "structure": {"cell": {"a": 3.074, "c": 47.414}, "sites": [["Ti", "3a", 0, 0, 0], ["Ti", "6c", 0, 0, 0.1908], ["Ti", "6c", 0, 0, 0.2835], ["Ga", "6c", 0, 0, 0.0964], ["C", "3b", 0, 0, 0.5], ["C", "6c", 0, 0, 0.3606]], "relaxed_in": "r²SCAN", "starting_structure": "a calculated one, made by putting other elements into a structure from the Materials Project or the Crystallography Open Database and relaxing it with the learned potential PET-OMat"}, "ground_state": {"method": "r²SCAN", "program": "dft", "energy_above_hull_meV_per_atom": 0, "magnetic_order": "none"}, "notes_on_the_results": {"notes": ["No barrier is given, since in the learned potential PET-MAD the extra Ti takes a site of Ga and pushes that atom out, which would then move on in its place.", "The interstitial is at (0.00, 0.00, 0.10), with 6 Ga at 2.61 to 3.01 Å, 6 C at 3.81 to 3.85 Å and 6 Ti at 2.86 to 2.93 Å (2 atoms of Ga have moved up to 2.6 Å).", "Energies are counted from the interstitial's lowest form. The hop is one of 3.07 Å along a, with its saddle at 0.62 eV in the smaller cell. A saddle that is given only for the smaller cell couldn't be followed into the larger.", "As the potential relaxes them, without DFT, the hops that it followed to a saddle cross the crystal in the ab plane at 0.62 eV, which fails a check and may be far off. That figure doesn't count as a value. Every barrier, place, length and energy here, but the perfect crystal's, comes from structures that the learned potential relaxed and DFT didn't."]}, "run_times": {"this_property": ["The learned potential PET-MAD, relaxations and nudged elastic bands for an interstitial's hops, then single points of the smaller cell in PET-OMat (71 atoms, at least 1 path, minima and saddles relaxed again with 281 atoms): 10 min on 16 vCPUs (AMD EPYC)."]}}